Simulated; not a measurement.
{"conductor": "RhAl (CsCl type)", "grain_boundary": "asymmetric 52.2° boundary (3 -4 0)/(2 -11 10) (Σ75)", "guest": "Al in place of Rh", "series": ["Al in place of Rh at the asymmetric 52.2° boundary (3 -4 0)/(2 -11 10) (Σ75) of RhAl (CsCl type)", "3.01 guests per nm² at the asymmetric 52.2° boundary (3 -4 0)/(2 -11 10) (Σ75) of RhAl (CsCl type)"], "method_of_the_energies": "Plane-wave PAW DFT in our DFT code, at 0 K, without vibrations or spin–orbit coupling. The periodic cell has 318 atoms, and two boundaries about 16 Å apart, which an inversion makes alike. r²SCAN relaxed its atoms (to 0.015 eV/Å, on a coarser mesh, and without the program's test for saddles) and its third vector. The energies are single points on a mesh of 16 k-points in the whole zone, in a single layer along the normal, with a Gaussian smearing of 0.15 eV extrapolated to none, and with the search for lower electronic states on. Those in PBEsol and RPBE are on r²SCAN's structures, scaled evenly to each method's own bulk volume. The plane waves fade out smoothly around 450 eV in r²SCAN, 450 eV in PBEsol and 450 eV in RPBE. The segregation energy is the mean cost of moving a guest to the boundary from the perfect crystal, so a negative one favours the boundary. In the perfect crystal the guest is the same antisite, which needn't be the way in which the crystal takes up that excess. That cell is fixed, and has 144 sites and 70 k-points. Any of the host's formula units that are gained or lost count at the bulk's energy. The clean boundary has the same cutoffs and k-points.", "method_of_the_resistance": "Landauer transmission at zero bias between two semi-infinite perfect crystals, from plane-wave PAW DFT in our DFT code, in r²SCAN, PBEsol and LAK (the meta-GGA of Lebeda, Aschebrock and Kümmel), all on one structure. The junction's potential comes from a slab of 462 atoms, with about 15 Å or more of each crystal, k-points that span 38 Å or more, a Gaussian smearing of 0.1 eV and no search for lower electronic states. Each crystal's potential comes from a bulk run of its own. The plane waves fade out smoothly around 450 eV in r²SCAN, 360 eV in PBEsol and 570 eV in LAK. The conductance per area, G, is averaged over the electrons' energies at 300 K, with the atoms at rest, and is summed over 50 inequivalent k-points in r²SCAN, on a fixed mesh of 12×8. With G₁ and G₂ the perfect crystals' ballistic conductances, the specific resistance is 1/G − (1/G₁ + 1/G₂)/2, a formula that takes the arriving electrons' directions to be randomised. 1 fΩ m² is 10⁻¹⁵ Ω m². The junction is one boundary of the periodic cell, cut midway to the next on each side, and not relaxed again. The program's second, refined self-consistent run was left out.", "structure_found_by": "The clean boundary is the lowest that r²SCAN relaxed after a search on learned potentials. Each of its repeats was given 4 guests. 4 independent searches, and one more from their best, made 13,573 trials on the learned NEP89 and PET-MAD-XS, many with annealing, that varied the guests' places and the host's atoms. The learned PET-MAD ranked the best, and another learned potential annealed the lowest again. r²SCAN relaxed 22 candidates, and this is the lowest that ended soundly, as the relaxation's mesh ranked them. No larger repeat was tried, and the search kept the boundary to a layer about 10 Å thick. The host could rebuild, so the added resistance includes any change of the host's own form, and the segregation energy any gain that the clean boundary's search had missed. A guest here is one more Al atom and one Rh atom fewer, on no fixed site.", "tests": "For three lone O and C atoms at such boundaries in Ru and Cu, finer meshes at the boundary changed the segregation energy by at most 0.025 eV (2.5%). A finer sum over k-points, with 15 Å of each crystal in place of 11, changed the added resistance by at most 3% of itself. Thicker grains weren't tested with a guest. Without one, grains about 1.7 times as thick changed the resistance by 7% in MoSi2, by 4% in Cu and by under 2% in seven other conductors. On 15 ordered grain boundaries in 11 conductors, 25 Å of each crystal in the slab changed the resistance by at most 0.5%. As a second code, SIESTA with TBtrans repeated 21 of our smaller general boundaries and faults in PBEsol, on the same structures and by the same formula. Of those, 9 had guests, and all were drawn at random. Our DFT code's whole resistance differed from SIESTA's by a median 0.9%, and by at most 19%.", "lab_check": "We found no usable measurement of what a known amount of an impurity adds to a boundary's resistance. On elemental metals' clean boundaries this method missed its lab check, as in earlier studies, since real polycrystals resisted up to several times as much. These energies haven't been compared with measurements.", "geometry": {"chosen": "At random, from the boundaries with unlike planes on the two sides that fit a small periodic cell, are turned by over 15° and lie over 10° from a symmetric one, leaving out those near Σ3 to Σ11. It stands for a general boundary, but isn't a draw from a real film's.", "lower grain": {"plane": "(3 -4 0)", "along_x": "[0 0 -1]"}, "upper grain": {"plane": "(2 -11 10)", "along_x": "[-1 -2 -2]"}, "disorientation_deg": 52.2, "that_smallest_equivalent_rotation's_axis_from_the_boundary's_normal_deg": 90, "sigma": 75, "largest_strain_of_either_grain_in_the_plane_percent": 0.0, "r²SCAN_lattice_constants_A": [2.979, 2.979, 2.979]}, "doubts": ["The added resistance includes any change of the host's own form, which wasn't told apart from the guests' effect.", "Some of these results are doubtful; see the notes after them."], "guests_per_nm2": 3.01, "Al_atoms_beyond_the_formula's_per_nm2": 6.0, "segregation_energy_eV": {"r²SCAN": -2.34, "PBEsol": -2.29, "RPBE": -2.13}, "resistance": {"r²SCAN": {"specific_resistance_fOhm_m2": 4.87, "conductance_per_fOhm_m2": 0.1377, "perfect_crystal's_ballistic_conductance_per_fOhm_m2": {"lower grain": 0.419, "upper grain": 0.417}, "percent_of_channels_reflected": {"lower grain": 67.1, "upper grain": 67.0}, "percent_that_must_reflect_for_want_of_a_channel_at_the_same_wavevector_of_this_cell": {"lower grain": 7.0, "upper grain": 7.0}, "change_in_the_resistance_on_every_other_k_point_percent": -0.8}, "PBEsol": {"specific_resistance_fOhm_m2": 4.63, "conductance_per_fOhm_m2": 0.1435, "perfect_crystal's_ballistic_conductance_per_fOhm_m2": {"lower grain": 0.429, "upper grain": 0.427}, "percent_of_channels_reflected": {"lower grain": 66.5, "upper grain": 66.4}, "percent_that_must_reflect_for_want_of_a_channel_at_the_same_wavevector_of_this_cell": {"lower grain": 7.0, "upper grain": 6.0}, "change_in_the_resistance_on_every_other_k_point_percent": -0.3}, "LAK": {"specific_resistance_fOhm_m2": 5.25, "conductance_per_fOhm_m2": 0.1295, "perfect_crystal's_ballistic_conductance_per_fOhm_m2": {"lower grain": 0.407, "upper grain": 0.403}, "percent_of_channels_reflected": {"lower grain": 68.2, "upper grain": 67.9}, "percent_that_must_reflect_for_want_of_a_channel_at_the_same_wavevector_of_this_cell": {"lower grain": 8.0, "upper grain": 7.0}, "change_in_the_resistance_on_every_other_k_point_percent": -1.0}}, "its_range_across_methods_as_percent_of_their_mean": 12.6, "resistivity_that_one_such_boundary_across_a_line_every_10_nm_would_add_uOhm_cm": {"r²SCAN": 48.7, "PBEsol": 46.3, "LAK": 52.5}, "the_clean_boundary": {"r²SCAN_energy_J_m2": 1.72, "specific_resistance_fOhm_m2": {"r²SCAN": 5.48, "PBEsol": 5.24, "LAK": 5.91}}, "added_resistance": {"fOhm_m2": {"r²SCAN": -0.61, "PBEsol": -0.61, "LAK": -0.66}, "as_percent_of_the_clean": {"r²SCAN": -11.1, "PBEsol": -11.6, "LAK": -11.1}, "agreement": "Every method has the resistance fall.", "fOhm_m2_on_every_other_k_point": {"r²SCAN": -0.38, "PBEsol": -0.43, "LAK": -0.39}}, "the_boundary": {"about": "In r²SCAN, against the perfect crystal with as many atoms, so that the excess volume and the changes in pairs include the change of composition. An atom is disturbed if its dozen or so nearest neighbours lie, as a root mean square, over 0.26 Å from their places on either side, where one of the wrong element counts as missing. A guest's neighbours reach to 1.25 times its shortest bond to another element, allowing for the atoms' sizes.", "the_guest_in_the_bulk": {"sort": "in an atom's place", "neighbours_A": [["Al", 2.64], ["Al", 2.65], ["Al", 2.65], ["Al", 2.65], ["Al", 2.65], ["Al", 2.65], ["Al", 2.65], ["Al", 2.65], ["Rh", 2.93], ["Rh", 2.93], ["Rh", 2.93], ["Rh", 2.93], ["Rh", 2.93], ["Rh", 2.93]], "Voronoi_volume_A3": 13.8}, "with_the_guests": {"repeat's_area_A2": 133.1, "excess_volume_A3_per_A2": 0.5, "disturbed_atoms_per_nm2": 44.3, "thickness_of_their_layer_A": 7.2, "change_in_pairs_within_2.78_A_per_nm2": {"Al–Al": 17.3, "Al–Rh": -39.8, "Rh–Rh": 0.0}, "shortest_distances_A": {"Al–Al": {"here": 2.48, "in_the_bulk": 2.98}, "Al–Rh": {"here": 2.37, "in_the_bulk": 2.58}, "Rh–Rh": {"here": 2.88, "in_the_bulk": 2.98}}, "roomiest_hole's_distance_to_its_atoms_A": {"here": 2.24, "in_the_bulk": 1.67}}, "clean": {"repeat's_area_A2": 133.1, "excess_volume_A3_per_A2": 0.48, "disturbed_atoms_per_nm2": 36.1, "thickness_of_their_layer_A": 5.2, "change_in_pairs_within_2.78_A_per_nm2": {"Al–Al": 6.0, "Al–Rh": -31.6, "Rh–Rh": 3.8}, "shortest_distances_A": {"Al–Al": {"here": 2.55, "in_the_bulk": 2.98}, "Al–Rh": {"here": 2.31, "in_the_bulk": 2.58}, "Rh–Rh": {"here": 2.64, "in_the_bulk": 2.98}}, "roomiest_hole's_distance_to_its_atoms_A": {"here": 2.23, "in_the_bulk": 1.67}}}, "structure": {"repeat_in_the_plane_A": [[8.9356, 0.0, 0.0], [-2.9785, 14.8927, 0.0]], "lower_crystal": {"fills_the_heights_below_A": -0.149, "vectors_A": [[-2.9785, 0.0, 0.0], [0.0, -14.8927, 0.0], [0.0, -4.17, 0.5957]], "atoms_A": [["Rh", 0.0, 14.893, 0.0], ["Al", -1.489, 16.978, -0.298]]}, "atoms_between_A": [["Rh", 5.956, 0.007, -0.008], ["Rh", 0.0, 0.0, 0.0], ["Rh", 2.98, -0.007, 0.008], ["Al", 4.477, 12.815, 0.319], ["Al", 1.499, 12.815, 0.321], ["Al", -1.481, 12.813, 0.323], ["Rh", 5.969, 10.717, 0.603], ["Rh", 0.01, 10.721, 0.605], ["Rh", 2.988, 10.715, 0.609], ["Al", 1.495, 8.629, 0.904], ["Al", 4.468, 8.63, 0.905], ["Al", -1.486, 8.63, 0.906], ["Rh", 5.949, 6.558, 1.185], ["Rh", 2.972, 6.558, 1.189], ["Rh", -0.007, 6.556, 1.189], ["Al", 7.433, 4.473, 1.47], ["Al", 4.451, 4.472, 1.472], ["Al", 1.475, 4.472, 1.474], ["Rh", 2.972, 2.37, 1.755], ["Rh", -0.013, 2.379, 1.755], ["Rh", 5.945, 2.369, 1.762], ["Al", 7.45, 0.288, 2.095], ["Al", 1.491, 0.287, 2.098], ["Al", 4.474, 0.285, 2.102], ["Rh", 2.992, 13.119, 2.374], ["Rh", 5.975, 13.102, 2.39], ["Rh", 0.014, 13.103, 2.4], ["Al", 4.497, 11.015, 2.667], ["Al", 1.49, 11.015, 2.678], ["Al", -1.473, 11.017, 2.693], ["Rh", 0.011, 8.928, 2.991], ["Rh", 5.954, 8.932, 2.991], ["Rh", 2.977, 8.909, 3.002], ["Al", 7.42, 6.853, 3.304], ["Al", 1.474, 6.851, 3.323], ["Al", 4.451, 6.853, 3.323], ["Rh", 2.952, 4.768, 3.522], ["Rh", 5.936, 4.767, 3.526], ["Rh", -0.034, 4.766, 3.528], ["Al", 1.477, 2.66, 3.81], ["Al", 7.41, 2.66, 3.817], ["Al", 4.451, 2.663, 3.825], ["Rh", 0.011, 0.585, 4.152], ["Rh", 2.988, 0.567, 4.181], ["Rh", 5.967, 0.57, 4.194], ["Al", 4.509, 13.409, 4.508], ["Al", -1.444, 13.401, 4.548], ["Al", 1.501, 13.405, 4.549], ["Rh", 3.013, 11.305, 4.66], ["Rh", 5.992, 11.321, 4.743], ["Rh", 0.022, 11.321, 4.757], ["Al", -1.452, 9.215, 5.068], ["Al", 4.426, 9.222, 5.125], ["Al", 1.537, 9.202, 5.169], ["Rh", -0.052, 7.138, 5.375], ["Rh", 5.92, 7.132, 5.396], ["Rh", 2.948, 7.073, 5.48], ["Al", 1.417, 5.051, 5.605], ["Al", 4.477, 5.038, 5.613], ["Al", 7.349, 5.09, 5.673], ["Rh", -0.065, 2.938, 5.809], ["Rh", 2.945, 2.98, 5.844], ["Rh", 5.912, 2.949, 5.878], ["Al", 1.559, 0.857, 6.3], ["Al", 4.477, 0.861, 6.345], ["Al", 7.438, 0.848, 6.413], ["Rh", 6.006, 13.708, 6.566], ["Rh", 3.044, 13.671, 6.585], ["Al", 1.671, 11.526, 6.696], ["Al", 4.456, 11.524, 6.747], ["Rh", 0.111, 13.658, 6.794], ["Al", -1.458, 11.621, 6.886], ["Rh", 6.035, 9.5, 7.034], ["Rh", 0.061, 9.568, 7.142], ["Al", 1.279, 7.458, 7.537], ["Al", 4.348, 7.804, 7.562], ["Rh", -0.067, 5.351, 7.655], ["Al", 1.341, 3.319, 7.756], ["Al", 7.387, 3.286, 7.796], ["Al", 2.981, 5.546, 7.825], ["Rh", 5.631, 5.451, 7.878], ["Al", 7.331, 7.514, 7.88], ["Al", 4.363, 3.186, 7.896], ["Rh", 0.191, 1.126, 8.35], ["Al", 2.071, 9.632, 8.624], ["Al", 2.072, 14.301, 8.827], ["Rh", 3.154, 11.853, 8.886], ["Al", 5.799, 10.911, 8.92], ["Al", 4.894, 13.741, 8.927], ["Al", 0.552, 11.918, 8.955], ["Al", 2.541, 0.209, 9.019], ["Rh", -1.641, 12.953, 9.107], ["Al", 6.973, 1.347, 9.687], ["Rh", 4.474, 1.769, 9.831], ["Rh", -0.429, 3.488, 9.929], ["Al", 1.065, 5.539, 9.973], ["Rh", 3.551, 4.652, 10.004], ["Al", 6.018, 4.062, 10.011], ["Al", 2.018, 2.565, 10.025], ["Rh", 2.602, 7.618, 10.075], ["Al", 5.049, 6.816, 10.138], ["Rh", 7.511, 6.245, 10.164], ["Al", 0.011, 8.386, 10.279], ["Rh", 6.426, 9.009, 10.471], ["Al", 3.951, 9.772, 10.649], ["Rh", 1.466, 10.464, 10.863], ["Al", -1.071, 11.131, 10.904], ["Rh", 5.403, 11.877, 11.068], ["Rh", 0.488, 13.24, 11.183], ["Al", 2.954, 12.565, 11.218], ["Al", -1.995, 13.958, 11.341], ["Rh", 4.503, 14.572, 11.546], ["Al", 5.022, 0.304, 11.666], ["Al", 0.049, 1.727, 11.728], ["Rh", 2.517, 1.009, 11.813], ["Rh", 6.516, 2.427, 11.923], ["Al", 4.036, 3.088, 11.983], ["Rh", 1.562, 3.859, 12.071], ["Al", 7.996, 4.565, 12.106], ["Al", 3.029, 5.944, 12.182], ["Rh", 5.493, 5.212, 12.219], ["Rh", 0.569, 6.648, 12.304], ["Al", 6.986, 7.332, 12.373], ["Rh", 4.485, 8.003, 12.502], ["Al", 2.031, 8.694, 12.577], ["Rh", -0.47, 9.411, 12.73], ["Al", 5.975, 10.086, 12.811], ["Rh", 3.501, 10.794, 13.025], ["Al", 0.983, 11.52, 13.098], ["Rh", -1.487, 12.189, 13.232], ["Al", 4.981, 12.885, 13.374], ["Rh", 2.48, 13.553, 13.505], ["Al", 0.026, 14.23, 13.58], ["Rh", 0.534, 0.067, 13.704], ["Al", 7.001, 0.754, 13.784], ["Rh", 4.534, 1.451, 13.92], ["Al", 2.033, 2.158, 13.964], ["Rh", -0.443, 2.858, 14.043], ["Al", 6.006, 3.548, 14.134], ["Rh", 3.519, 4.244, 14.215], ["Al", 1.033, 4.957, 14.272], ["Rh", 7.488, 5.647, 14.356], ["Al", 5.001, 6.338, 14.439], ["Rh", 2.519, 7.026, 14.517], ["Al", 0.039, 7.724, 14.6], ["Rh", 6.493, 8.415, 14.713], ["Al", 4.016, 9.098, 14.828], ["Rh", 1.524, 9.8, 14.945], ["Al", -0.962, 10.493, 15.051], ["Rh", 5.499, 11.185, 15.198], ["Al", 3.012, 11.879, 15.323], ["Rh", 0.52, 12.572, 15.436], ["Al", -1.955, 13.275, 15.545], ["Rh", 4.504, 13.966, 15.664], ["Al", 2.023, 14.658, 15.78], ["Rh", 2.526, 0.462, 15.869], ["Al", 0.043, 1.157, 15.952], ["Rh", 6.508, 1.85, 16.058], ["Al", 4.015, 2.553, 16.135], ["Rh", 1.526, 3.245, 16.209], ["Al", 7.983, 3.942, 16.289]], "upper_crystal": {"fills_the_heights_above_A": 16.339, "vectors_A": [[-8.9356, 0.0, 0.0], [2.9785, -14.8927, 0.0], [3.9714, 1.39, 0.1986]], "atoms_A": [["Rh", 1.529, 3.247, 16.19], ["Al", -0.953, 3.942, 16.289]]}}, "notes_on_the_results": {"doubts": ["In PBEsol: a crystal's potential in the slab strays from its bulk's by over 0.15 eV somewhere, so the slab may be too short."]}, "run_times": ["search for the boundary's low forms, on the learned potentials NEP89, PET-MAD-XS and PET-MAD, 5 runs: 7,575 to 7,648 s each on 32 vCPUs (AMD EPYC, Intel Xeon).", "anneals by molecular dynamics, and relaxations with a learned potential, and not DFT, 3 runs (310 to 318 atoms): 576 to 703 s each on one shared H100.", "r²SCAN relaxation of a form of the boundary, in our DFT code, 22 runs (310 to 322 atoms): 13 to 31 s each on one H100.", "r²SCAN relaxation of the guest in the perfect crystal, in our DFT code (144 atoms): 103 s on 16 vCPUs (AMD EPYC 9R45).", "r²SCAN single point of the perfect supercell, in our DFT code (144 atoms): 33 s on 16 vCPUs (AMD EPYC).", "r²SCAN single point of the guest in the perfect crystal, in our DFT code (144 atoms): 57 s on one H100.", "r²SCAN single point of the perfect supercell, in our DFT code (144 atoms): 93 s on one H100.", "PBEsol relaxation of the bulk, in our DFT code (2 atoms): 8 s on one H200.", "PBEsol single point of the guest in the perfect crystal, in our DFT code (144 atoms): 35 s on one H100.", "PBEsol single point of the perfect supercell, in our DFT code (144 atoms): 68 s on one H100.", "RPBE relaxation of the bulk, in our DFT code (2 atoms): 7 s on one H200.", "RPBE single point of the guest in the perfect crystal, in our DFT code (144 atoms): 37 s on one H100.", "RPBE single point of the perfect supercell, in our DFT code (144 atoms): 25 s on one H100.", "r²SCAN single point of the bicrystal with its guests, in our DFT code (318 atoms): 108 s on one H100.", "r²SCAN single points of the grains' perfect crystals, in our DFT code (2 atoms): 11 s on one H200.", "PBEsol single point of the bicrystal with its guests, in our DFT code (318 atoms): 71 s on one H100.", "PBEsol single points of the grains' perfect crystals, in our DFT code (2 atoms): 16 s on one H200.", "RPBE single point of the bicrystal with its guests, in our DFT code (318 atoms): 63 s on one H100.", "RPBE single points of the grains' perfect crystals, in our DFT code (2 atoms): 16 s on one H200.", "r²SCAN single point of the bicrystal, in our DFT code (318 atoms): 99 s on one H200.", "PBEsol single point of the bicrystal, in our DFT code (318 atoms): 61 s on one H200.", "RPBE single point of the bicrystal, in our DFT code (318 atoms): 66 s on one H100.", "r²SCAN transmission in our DFT code, 2 runs (462 atoms): 333 to 358 s each on one H100.", "PBEsol transmission in our DFT code, 2 runs (462 atoms): 291 to 302 s each on one H100.", "LAK transmission in our DFT code, 2 runs (462 atoms): 821 to 834 s each on one H100."]}